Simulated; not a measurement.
{"formula": "K2PdTeS", "space_group": "Imm2", "property": "effective masses", "method": {"name": "r²SCAN+rVV10 without spin–orbit coupling or phonons, as the bare bands' conductivity masses, averaged over each edge's carriers at 300 K", "program": "The DFT code and BoltzTraP2 26.3.1", "known_error": "In our tests against HSE06 with spin–orbit coupling, r²SCAN's mean masses were 8% off for the electrons of 12 semiconductors and 13% off for the holes of nine, which were mostly too light."}, "notes": ["A carrier's mass is the harmonic mean over directions.", "The distance to the next band is the least at one k-point, among the states within 0.1 eV of the edge.", "Spin–orbit coupling on its heavy atoms can change the masses markedly.", "Coordinates of k are in the reciprocal axes of the conventional cell.", "The remaining notes are on the crystal's structure and ground state.", "Without spin–orbit coupling, a narrow gap in r²SCAN+rVV10 of a compound of Sb, Te, Hg or Tl can be too wide as well as too narrow.", "With spin–orbit coupling a gap in r²SCAN+rVV10 is usually too narrow, so it needn't be nearer the real one than the gap without."], "caution": "Some of these results are doubtful; see the notes after them.", "values": {"electron_mass_mₑ": 0.56, "electron_masses_by_direction_mₑ": {"along a": 0.32, "along c": 0.45, "along b": 15}, "electron_density_of_states_mass_mₑ": 2.4, "effective_density_of_conduction_states_at_300_K_per_cm3": 9.5e+19, "conduction_bottom_at": "near k = (0.27, 0, 0.5)", "distance_to_the_next_conduction_band_eV": 2.61, "hole_mass_mₑ": 1.4, "hole_masses_by_direction_mₑ": {"along a": 0.66, "along c": 1.6, "along b": 16}, "hole_density_of_states_mass_mₑ": 9.0, "effective_density_of_valence_states_at_300_K_per_cm3": 6.8e+20, "valence_top_at": "near k = (0.46, 0, 0)", "distance_to_the_next_valence_band_eV": 0.02}, "structure": {"cell": {"a": 3.777, "b": 9.834, "c": 7.502}, "sites": [["K", "4d", 0, 0.1911, 0], ["Pd", "2a", 0, 0, 0.4488], ["Te", "2b", 0, 0.5, 0.1899], ["S", "2b", 0, 0.5, 0.7464]], "relaxed_in": "r²SCAN+rVV10", "starting_structure": "a calculated one from the Open Quantum Materials Database"}, "ground_state": {"method": "r²SCAN+rVV10", "program": "dft", "energy_above_hull_meV_per_atom": 36, "magnetic_order": "none"}, "notes_on_the_results": {"notes": ["HSE06 puts the valence top near k = (0.11, 1, 0), so the holes' masses may differ from these."]}, "run_times": {"this_property": ["r²SCAN+rVV10 single point with band energies, 2 runs (5 atoms, 72 k-points): 7 s (bands at 1 k-point) and 21 s (bands at 78 k-points) on 4 vCPUs (Intel Xeon).", "r²SCAN+rVV10 single point with band energies, 4 runs (5 atoms, 72 k-points): from 10 s to 15 s (both of those: bands at 320 k-points) on 16 vCPUs (Intel Xeon), summing to 50 s.", "BoltzTraP2, band interpolation and Boltzmann transport (5 atoms, 3 bands, 589 irreducible k-points): 15 s on 4 vCPUs (Intel Xeon).", "Together these used 16 vCPU-minutes."]}}